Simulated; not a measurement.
{"formula": "C16H28N2O5S", "space_group": "P1", "property": "relaxed structure and formation energy", "method": {"name": "r²SCAN+rVV10", "program": "dft", "known_error": "On molecular and organic crystals with hydrogen in our tests, none with a Hubbard U, it put 14 formation energies 0.1 eV per atom below their measured enthalpies, and made volumes 5% too small, on average. Its competing phases and elements may have used any of our builds. Put on one zero, their energies agreed within 0.13 meV per atom in nine of ten, but about one magnetic run in fifty ended in another state."}, "notes": ["The hull is built from a list of measured and predicted phases of these elements, in the same method. Most of those were relaxed by a learned potential and then loosely by DFT, which in a few left the potential's cell as it was.", "The formation energy leaves out zero-point energy, which matters with so much hydrogen, and in our tests those of compounds rich in N–H bonds lay 0.06 to 0.19 eV per atom below their measured enthalpies.", "The cohesive energy is relative to free atoms, and not to free molecules.", "An organic compound can lie far above the hull and still keep, since its bonds change only over high barriers.", "The groups are judged by their atoms' distances, and leave out bonds to metals.", "A label such as C1 counts that element's sites, in the structure's order.", "The formation energy is relative to graphite, H₂ molecules, O₂ molecules, N₂ molecules and orthorhombic S₈.", "Our list of phases has no other structure of this formula, so none was compared.", "In a crystal of molecules, the gap in r²SCAN+rVV10 was typically 35 to 45% narrower than by G₀W₀ in our tests."], "caution": "Some of these results are doubtful; see the notes after them.", "structure": {"cell": {"a": 5.952, "b": 8.742, "c": 9.759, "alpha": 118.19, "beta": 93.89, "gamma": 96.07}, "sites": [["C", "1a", 0, 0, 0], ["C", "1a", -0.042, 0.376, 0.5613], ["C", "1a", 0.0333, 0.2764, 0.3997], ["C", "1a", 0.0417, 0.3062, 0.6687], ["C", "1a", 0.1245, 0.7583, 0.1438], ["C", "1a", 0.1528, 0.8593, 0.9355], ["C", "1a", 0.2253, 0.7812, 0.2992], ["C", "1a", 0.2823, 0.8405, 0.07], ["C", "1a", 0.4202, 0.9609, 0.5359], ["C", "1a", 0.4562, 0.7331, 0.0012], ["C", "1a", 0.5113, 0.3188, 0.1101], ["C", "1a", 0.5558, 0.8103, 0.4469], ["C", "1a", 0.7327, 0.4496, 0.1535], ["C", "1a", 0.7009, 0.372, 0.5455], ["C", "1a", 0.7595, 0.1893, 0.9433], ["C", "1a", 0.896, 0.0402, 0.876], ["H", "1a", -0.0164, 0.33, 0.3235], ["H", "1a", 0.0303, 0.0768, 0.8208], ["H", "1a", -0.0473, 0.1392, 0.3453], ["H", "1a", -0.0231, 0.368, 0.7813], ["H", "1a", -0.0145, 0.1641, 0.6108], ["H", "1a", 0.1023, 0.1197, 0.094], ["H", "1a", 0.0728, 0.6181, 0.0632], ["H", "1a", 0.1091, 0.7115, 0.3415], ["H", "1a", 0.2177, 0.278, 0.4085], ["H", "1a", 0.2835, 0.9022, 0.882], ["H", "1a", 0.228, 0.3286, 0.691], ["H", "1a", 0.3685, 0.9709, 0.1597], ["H", "1a", 0.3186, 0.9345, 0.6141], ["H", "1a", 0.3766, 0.3453, 0.0457], ["H", "1a", 0.4471, 0.3165, 0.2113], ["H", "1a", 0.5261, 0.0895, 0.6014], ["H", "1a", 0.5564, 0.7211, 0.4962], ["H", "1a", 0.7081, 0.5487, 0.1187], ["H", "1a", 0.7323, 0.8555, 0.4429], ["H", "1a", 0.6531, 0.4466, 0.4874], ["H", "1a", 0.6168, 0.2359, 0.473], ["H", "1a", 0.6365, 0.4256, 0.6587], ["H", "1a", 0.69, 0.2189, 0.852], ["H", "1a", 0.8001, 0.5126, 0.2776], ["H", "1a", 0.7859, 0.9243, 0.7819], ["H", "1a", 0.8637, 0.9609, 0.0519], ["H", "1a", 0.8657, 0.6598, 0.8299], ["H", "1a", 0.9692, 0.8176, 0.1625], ["O", "1a", 0.2733, 0.961, 0.4142], ["O", "1a", 0.4384, 0.721, 0.2898], ["O", "1a", 0.576, 0.1509, 0.0129], ["O", "1a", 0.8934, 0.3428, 0.0654], ["O", "1a", 0.9817, 0.6721, 0.5419], ["N", "1a", 0.0307, 0.6886, 0.8166], ["N", "1a", 0.5863, 0.6452, 0.9348], ["S", "1a", 0.1028, 0.6059, 0.6374]], "relaxed_in": "r²SCAN+rVV10", "before_relaxation": {"source": "a measured one from the Crystallography Open Database", "space_group": "P1", "cell": {"a": 6.103, "b": 8.97, "c": 9.746, "alpha": 117.02, "beta": 93.64, "gamma": 94.92}, "sites": [["C", "1a", 0, 0, 0], ["C", "1a", 0.0062, 0.3972, 0.5781], ["C", "1a", 0.0855, 0.3071, 0.4185], ["C", "1a", 0.1132, 0.3375, 0.6871], ["C", "1a", 0.1281, 0.7588, 0.1453], ["C", "1a", 0.1527, 0.8645, 0.9391], ["C", "1a", 0.2266, 0.7774, 0.2991], ["C", "1a", 0.2779, 0.8428, 0.0721], ["C", "1a", 0.4218, 0.9496, 0.5265], ["C", "1a", 0.4578, 0.7432, 0.0053], ["C", "1a", 0.5254, 0.3077, 0.11], ["C", "1a", 0.5562, 0.8123, 0.4374], ["C", "1a", 0.7274, 0.4322, 0.1398], ["C", "1a", 0.7568, 0.3774, 0.5676], ["C", "1a", 0.7671, 0.1862, 0.937], ["C", "1a", 0.9049, 0.0419, 0.8753], ["H", "1a", 0.0146, 0.3425, 0.351], ["H", "1a", 0.0215, 0.0702, 0.8306], ["H", "1a", 0.0447, 0.1874, 0.3779], ["H", "1a", 0.0605, 0.3925, 0.7862], ["H", "1a", 0.0712, 0.2178, 0.6463], ["H", "1a", 0.0789, 0.0981, 0.0814], ["H", "1a", 0.0945, 0.6405, 0.0752], ["H", "1a", 0.1262, 0.7155, 0.3338], ["H", "1a", 0.2392, 0.3313, 0.4275], ["H", "1a", 0.2585, 0.8985, 0.8906], ["H", "1a", 0.2671, 0.3609, 0.6968], ["H", "1a", 0.3389, 0.9497, 0.1508], ["H", "1a", 0.3464, 0.9251, 0.5994], ["H", "1a", 0.3982, 0.3352, 0.0684], ["H", "1a", 0.4918, 0.3033, 0.2032], ["H", "1a", 0.5099, 0.0541, 0.5793], ["H", "1a", 0.5711, 0.7414, 0.4864], ["H", "1a", 0.6934, 0.5084, 0.1022], ["H", "1a", 0.6953, 0.8574, 0.4296], ["H", "1a", 0.6971, 0.4223, 0.5046], ["H", "1a", 0.6988, 0.2596, 0.5233], ["H", "1a", 0.7103, 0.4335, 0.6686], ["H", "1a", 0.716, 0.2085, 0.8553], ["H", "1a", 0.775, 0.4909, 0.2476], ["H", "1a", 0.8118, 0.9432, 0.7981], ["H", "1a", 0.8788, 0.9602, 0.0392], ["H", "1a", 0.8974, 0.6757, 0.8283], ["H", "1a", 0.9917, 0.8065, 0.1605], ["O", "1a", 0.2651, 0.9479, 0.4102], ["O", "1a", 0.4342, 0.718, 0.2881], ["O", "1a", 0.5815, 0.1485, 0.0002], ["O", "1a", 0.8895, 0.3309, 0.0564], ["O", "1a", 0.9773, 0.6728, 0.546], ["N", "1a", 0.0401, 0.7005, 0.8235], ["N", "1a", 0.5929, 0.6659, 0.9426], ["S", "1a", 0.112, 0.6211, 0.6457]]}}, "values": {"formation_energy_eV_per_atom": -0.246, "energy_above_hull_meV_per_atom": 203, "cohesive_energy_eV_per_atom": 4.39, "band_gap_eV": 5.04, "gap_is_direct": true, "least_direct_gap_eV": 5.04, "density_g_per_cm3": 1.36, "volume_Å3_per_atom": 8.48, "magnetic_order": "none", "covalent_groups_of_non_metals_per_formula_unit": {"C16H28N2O5S": 1}, "dimensions_of_bonding": 0, "is_polar": true, "nearest_neighbours_Å": {"H–N": 1.02, "C–H": 1.09, "C–N": 1.15, "C–O": 1.41, "C–C": 1.45, "O–S": 1.49}, "neighbours": {"C1, C5 and C16": "2 H at 1.09 to 1.10 Å (106 to 107° apart) and 2 C at 1.51 to 1.53 Å (C–C–C 113 to 115°)", "C2": "3 C (2 at 1.52 and 1 at 1.53 Å) and 1 S at 1.86 Å", "C3, C4 and C14": "3 H at 1.09 Å and 1 C at 1.52 to 1.53 Å", "C6": "1 H at 1.09 Å, 1 N at 1.46 Å and 2 C at 1.52 and 1.56 Å", "C7 and C15": "1 H at 1.10 to 1.11 Å, 2 O at 1.41 to 1.42 Å and 1 C at 1.51 Å", "C8": "1 H at 1.10 Å and 3 C (1 at 1.45, 1 at 1.53 and 1 at 1.56 Å)", "C9, C11, C12 and C13": "2 H at 1.09 to 1.10 Å (108 to 110° apart), 1 O at 1.43 to 1.44 Å and 1 C at 1.54 Å (O–C–C 104°)", "C10": "1 N at 1.15 Å and 1 C at 1.45 Å (N–C–C 174°)", "H1, H2, H3, H4, H5, H6, H7, H8, H9, H10, H11, H12, H13, H14, H15, H16, H17, H18, H19, H20, H21, H22, H23, H24, H25, H26 and H28": "1 C at 1.09 to 1.11 Å", "H27": "1 N at 1.02 Å, facing 1 N at 2.03 Å (N–H···N 160°)", "O1, O2, O3 and O4": "2 C at 1.41 to 1.44 Å (103 to 106° apart)", "O5": "1 S at 1.49 Å", "N1": "1 H at 1.02 Å, 1 C at 1.46 Å and 1 S at 1.65 Å (C–N–S 118°)", "N2": "1 C at 1.15 Å", "S": "1 O at 1.49 Å, 1 N at 1.65 Å (O–S–N 112°) and 1 C at 1.86 Å"}, "lowest_mixture_of_other_formulas": [{"formula": "H2O", "space_group": "R-3", "share_of_atoms": 0.288, "formation_energy_eV_per_atom": -1.067, "structure_is_from": "the Materials Project"}, {"formula": "C", "share_of_atoms": 0.26}, {"formula": "CH4", "space_group": "I-43m", "share_of_atoms": 0.24, "formation_energy_eV_per_atom": -0.258, "structure_is_from": "the Materials Project"}, {"formula": "(NH4)2S", "space_group": "Fm-3m", "share_of_atoms": 0.211, "formation_energy_eV_per_atom": -0.377, "structure_is_from": "OQMD"}], "energy_above_that_mixture_meV_per_atom": 203}, "measured": ["Measured at 170 K: a = 6.103 Å, b = 8.970 Å, c = 9.746 Å, α = 117.02°, β = 93.64° and γ = 94.92° (Schenkel and Ellman, Organic letters, 2004; COD 1507002). The relaxed volume is 6.2% smaller. In the measured cell, the relaxed fractional coordinates put the farthest atom 0.55 Å from its measured place."], "notes_on_the_results": {"notes": ["DFT reaches this structure both by itself and after a learned potential has taken the relaxation's first steps. No distortion of lower symmetry was looked for, except any that an order of spins or orbitals brings, so the crystal may be unstable against one.", "The crystal's relaxation moved far from the starting structure.", "Its volume ends 6% smaller than in the measured structure from which it began. The calculation leaves out thermal and zero-point expansion.", "The strongest bonds, judged by their lengths, form separate C₁₆H₂₈O₅N₂S groups, and the shortest contact between those is H–N at 2.03 Å. Between atoms other than H it is C–O at 2.95 Å.", "No moments survive from a start with parallel spins.", "The band gap is direct, at the zone-boundary point k = (0.5, −0.5, 0.5). The valence bands are as high at a point near k = (0.29, 0.53, −0.32), to within 0.01 eV. Here k is in the reciprocal axes of the conventional cell."]}, "run_times": {"relaxation_and_ground_state": ["The learned potential PET-MAD, first guess at the structure, which DFT may not use (52 atoms): 65 s on 4 vCPUs (AMD EPYC).", "r²SCAN+rVV10 single point, 2 runs (52 atoms, 24 k-points, spin-polarised): 20 to 21 s each on 16 vCPUs (AMD EPYC).", "r²SCAN+rVV10 relaxation, 4 runs (52 atoms): from 15 s (24 k-points, 2 steps) to 52 s (24 k-points, 17 steps) on 16 vCPUs (AMD EPYC), summing to 2.0 min.", "r²SCAN+rVV10 single point with band energies, 2 runs (52 atoms, 24 k-points): 19 s (bands at 53 k-points) and 45 s (bands at 118 k-points) on 16 vCPUs (AMD EPYC).", "Together these used 64 vCPU-minutes."]}}